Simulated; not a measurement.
{"formula": "C2H4LiNaO5", "space_group": "P-1", "property": "refractive index and optical absorption", "method": {"name": "r²SCAN+rVV10 by independent particles, moved to HSE06's gap, without excitons, local fields, phonons or spin–orbit coupling", "program": "dft", "known_error": "In our tests on 54 crystals with direct gaps over 1.2 eV, it missed the refractive index measured below the gap by 3% on average, while Abbe numbers were about a quarter too high, and absorption near the edge was often only half the measured."}, "notes": ["Local fields, which are strong in a molecule or a molecular ion, would lower the index most along its bonds, and can halve the birefringence, though they hardly changed a carbonate's.", "The onsets share the error of HSE06's gap. In our tests on 19 crystals other than halides to which it gave over 6 eV, HSE06 missed the measured gap, mostly an edge of absorption, by 0.65 eV on average, and was usually too narrow.", "Coordinates of k are in the reciprocal axes of the conventional cell.", "The remaining notes are on the crystal's structure and ground state.", "The gap in r²SCAN+rVV10 is typically 20 to 30% too narrow, by our tests."], "structure": {"cell": {"a": 6.812, "b": 8.094, "c": 10.184, "alpha": 110.53, "beta": 96.58, "gamma": 91.93}, "sites": [["Na", "2i", 0.0967, 0.3531, 0.3503], ["Na", "2i", 0.4086, 0.6396, 0.647], ["Li", "2i", 0.2141, 0.9297, 0.8557], ["Li", "2i", 0.3229, 0.6287, 0.2029], ["H", "2i", 0.0393, 0.8888, 0.5053], ["H", "2i", 0.0696, 0.9326, 0.2618], ["H", "2i", 0.1322, 0.0341, 0.1647], ["H", "2i", 0.1321, 0.4702, 0.8761], ["H", "2i", 0.3068, 0.2939, 0.973], ["H", "2i", 0.3276, 0.0814, 0.4851], ["H", "2i", 0.4363, 0.0585, 0.7287], ["H", "2i", 0.4495, 0.0232, 0.1689], ["C", "2i", 0.0996, 0.7675, 0.4373], ["C", "2i", 0.2002, 0.6075, 0.9105], ["C", "2i", 0.2964, 0.2571, 0.0668], ["C", "2i", 0.3766, 0.2176, 0.5592], ["O", "2i", 0.041, 0.0346, 0.2326], ["O", "2i", 0.1271, 0.7601, 0.3155], ["O", "2i", 0.1336, 0.6511, 0.4898], ["O", "2i", 0.1833, 0.6793, 0.8177], ["O", "2i", 0.2667, 0.0946, 0.0456], ["O", "2i", 0.285, 0.6783, 0.034], ["O", "2i", 0.3157, 0.3792, 0.186], ["O", "2i", 0.3689, 0.3389, 0.5094], ["O", "2i", 0.4352, 0.9548, 0.7596], ["O", "2i", 0.4353, 0.237, 0.6857]], "relaxed_in": "r²SCAN+rVV10", "starting_structure": "a calculated one from the Materials Project"}, "values": {"refractive_index_at_long_wavelengths": 1.49, "electronic_permittivity": 2.23, "refractive_index_at_589_nm": 1.51, "refractive_index_at_589_nm_by_polarisation": {"at 5° from a": 1.4, "at 44° from b": 1.51, "at 24° from c": 1.6}, "birefringence_at_long_wavelengths": 0.186, "birefringence_at_589_nm": 0.195, "abbe_number": 60, "onset_of_direct_absorption_at_1_per_μm_eV": 6.67, "onset_above_band_gap_eV": 0.13, "onset_of_direct_absorption_at_10_per_μm_eV": 7.44, "direct_absorption_at_589_nm_per_μm": 0, "efficiency_of_an_ideal_solar_cell_0.5_μm_thick_by_direct_absorption_percent": 0.0}, "ground_state": {"method": "r²SCAN+rVV10", "program": "dft", "energy_above_hull_meV_per_atom": 85, "magnetic_order": "none"}, "notes_on_the_results": {"notes": ["Every transition is moved up by 1.37 eV, which makes the least direct gap 6.58 eV, as in HSE06. The band gap in HSE06 is 6.53 eV, and without phonons nothing is absorbed between the two.", "The transition across r²SCAN+rVV10's least direct gap, at a point near k = (0, 0.27, −0.5), is forbidden or nearly so: its Kane energy 2|p|²/m is under 0.01 eV. The first transition at that point whose mean Kane energy is 1 eV or more lies 1.35 eV higher.", "Some polarisation reaches 1 per μm at 6.63 eV, and at 6.82 eV all of them do, a spread of 0.19 eV. The first polarisation lies nearly perpendicular to the ab plane and the last at 20° from a, 76° apart.", "Up to 14 eV, the mean ε₂, smoothed by 0.1 eV, has peaks of 3.1 at 8.3 eV and 1.8 at 11.5 eV."]}, "run_times": {"this_property": ["HSE06 single point with band energies (52 atoms, 12 k-points, bands at 6 k-points): 34 s on 16 vCPUs (AMD EPYC).", "r²SCAN+rVV10 single point with independent-particle optics (52 atoms, 36 k-points, 234 bands, k·p interpolation between the k-points): 55 s on 16 vCPUs (AMD EPYC).", "r²SCAN+rVV10 single point with independent-particle optics (52 atoms, 36 k-points, 1 k-point for the optics, 85 empty bands): 32 s on 16 vCPUs (AMD EPYC).", "Together these used 32 vCPU-minutes."]}}